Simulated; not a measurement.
{"formula": "K3AlO3", "space_group": "C2/m", "property": "Bader charges", "method": {"name": "r²SCAN, with Bader's analysis of the density", "program": "our DFT code", "known_error": "In our tests on over 100 crystals, our DFT code's and VASP's mean charges of an element differed by 0.01 e in the median, and by about 0.3 e at most, in perchlorates, where our DFT code's match a calculation with all the electrons."}, "notes": ["Sites are numbered by element in the order of the structure's list, and are given only where an element's atoms differ by 0.05 e or more.", "A Bader charge is not an oxidation state: in a salt it's usually smaller, and in an alloy it also counts how the atoms share the space.", "Our own script averages the atoms' charges, and gives any maximum of the density on a bond between two like atoms of a non-metal or metalloid to those atoms.", "The remaining notes are on the crystal's structure and ground state.", "The gap in r²SCAN is typically 20 to 30% too narrow, by our tests."], "caution": "The crystal's structure or ground state is in some doubt; see the notes after the results.", "structure": {"cell": {"a": 6.977, "b": 10.969, "c": 6.433, "beta": 102.7}, "sites": [["K", "4g", 0, 0.1952, 0], ["K", "4h", 0, 0.2659, 0.5], ["K", "4i", 0.3718, 0, 0.1472], ["Al", "4i", 0.1623, 0, 0.6455], ["O", "4i", 0.0993, 0, 0.3541], ["O", "8j", 0.2171, 0.3687, 0.2378]], "relaxed_in": "r²SCAN", "starting_structure": "a calculated one from the Materials Project"}, "values": {"mean_charges_e": {"K": 0.82, "Al": 2.52, "O": -1.66}, "charges_of_unlike_sites_e": {"O1": -1.7, "O2": -1.63}, "mean_basin_volumes_Å3": {"K": 19.5, "Al": 3.7, "O": 19.3}}, "ground_state": {"method": "r²SCAN", "program": "our DFT code", "energy_above_hull_meV_per_atom": 0, "magnetic_order": "none"}, "notes_on_the_results": {"notes": ["The remaining notes are on the crystal's structure and ground state.", "Learned potentials relaxed some other structures of this formula and put them higher, and DFT didn't calculate them, so one may still be lower."]}, "run_times": {"this_property": ["Our DFT code, r²SCAN single point with Bader charges (14 atoms, 180 k-points): 7 s on 16 vCPUs (AMD EPYC)."]}}